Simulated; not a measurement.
{"formula": "Ag2CdSiSe4", "space_group": "I-42m", "property": "point defect", "of": {"defect": "Fe on Cd's site"}, "method": {"name": "HSE06 supercell at one k-point, with the atoms held where r²SCAN+rVV10 left them after a search in PBEsol, and corrected for its size", "program": "VASP 6.6.1, with our DFT code for the band gap and the permittivities, and pydefect 0.10.1 for the correction", "known_error": "Twelve levels of V to Ni in five semiconductors, none an oxide or halide, lay 0.2 eV too near the valence band on average and up to 0.75."}, "notes": ["Charges from +4 to −2 were calculated, in a supercell of 48 atoms whose images lie 11.0 Å apart. There, at one mean-value k-point, away from Γ, VASP relaxed 33 defect structures with PBEsol, and then, with r²SCAN+rVV10, the best at each charge that the defect held. A relaxation stops, often at its first step in the second functional, once it is predicted to gain under 4 meV more in the first or 8 meV in the second, and that gain is counted. One that runs out of steps may have up to 50 meV left. The size correction (after Kumagai and Oba) uses a static permittivity of 9.1 to 10.7 by axis.", "VASP then ran HSE06 on five of the defect's structures and on the perfect cell, with the atoms held. Those are the states that were stable in r²SCAN or might become so, with any other spin that lay lowest in PBEsol but that neither of the two could hold, and the hybrid hasn't tested any other charge. The valence-band top is the perfect cell's highest level, moved by r²SCAN's step from its k-point to the true top, and the gap of 1.4 eV is HSE06's by our DFT code.", "Where Fe has a partly filled d or f shell, its levels are less sure, since its structures and spins come from semilocal functionals, and a hybrid too can misplace such a shell.", "An electron that might trap itself beside it wasn't sought. Only the nearest neighbours are listed, so longer bonds may be left out.", "The remaining notes are on the crystal's structure and ground state.", "Another structure of this formula, one from our own calculations in space group I-4, lies 12 meV per atom below the crystal.", "r²SCAN+rVV10 puts Cu's and Ag's filled d levels too high, so such a compound's gap is typically 0.6 to 1.1 eV too narrow, and can close."], "values": {"host_band_gap_eV": 1.4, "stable_charges": [0], "transition_levels": []}, "structure": {"cell": {"a": 5.805, "c": 12.01}, "sites": [["Ag", "4d", 0, 0.5, 0.25], ["Cd", "2a", 0, 0, 0], ["Si", "2b", 0, 0, 0.5], ["Se", "8i", 0.2217, 0.2217, 0.3846]], "relaxed_in": "r²SCAN+rVV10", "starting_structure": "a calculated one, made by putting other elements into a structure from the Materials Project or the Crystallography Open Database and relaxing it with the learned potential PET-OMat"}, "ground_state": {"method": "r²SCAN+rVV10", "program": "our DFT code", "energy_above_hull_meV_per_atom": 30, "magnetic_order": "none"}, "notes_on_the_results": {"notes": ["The defect is neutral at every Fermi level, with no level found in the gap. No positive state was found to be stable in the gap (though the crossing (+1/0) lies only 0.36 eV inside the valence band). No negative state was found to be stable in the gap.", "Counting from the valence-band top, the study from r²SCAN+rVV10's energies, in the same gap, has (+1/0) at 0.17 eV.", "At a charge of 0, with four unpaired electrons and 95% of the atoms' spin on one Fe, it has 4 Se at 2.48 Å, where Cd had 4 Se at 2.67 Å.", "In HSE06 some of the charge is in a band at a charge of +4 and +2, so those are left out."]}, "run_times": {"this_property": ["Our DFT code, r²SCAN single point, 2 runs (8 atoms): 8 s (200 k-points) and 9 s (75 k-points) on 4 vCPUs.", "Our DFT code, r²SCAN single point with band energies, 3 runs (8 atoms): from 7 s (5×5×5 k-mesh, bands at 4 k-points) to 16 s (147 k-points, bands at 71 k-points) on 4 vCPUs, summing to 34 s.", "Our DFT code, HSE06 single point with band energies (8 atoms, 75 k-points, bands at 2 k-points): 79 s on 16 vCPUs (Intel Xeon).", "Our DFT code, r²SCAN DFPT Γ-point phonons, permittivity and Born charges with their ground state (8 atoms, 147 k-points, 8×8×8 k-mesh for the density and further k-points of its own for the field's response): 8.8 min on 4 vCPUs (Intel Xeon Platinum 8259CL).", "pydefect, finite-size charge corrections, 41 runs: 2 to 4 s each on 4 vCPUs, summing to 1.7 min.", "Its runs, timed or not, include those on the perfect crystal, and the semilocal search for the defect's structures."]}}